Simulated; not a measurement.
{"material": "amorphous Co₅₅Fe₂₅B₁₀Ti₁₀", "nominal_atomic_percent": {"B": 10.0, "Co": 55.0, "Fe": 25.0, "Ti": 10.0}, "how_its_cells_were_made": "The learned potential PET-OMat-S 1.0 cooled 4 melts of about 100 atoms (starting temperature 2800 to 3000 K) at 76 to 82 K/ps, with its pressure corrected to DFT's, to 45% of their starting temperature, and then to 300 K in a few ps. VASP, in r²SCAN at one k-point, with collinear spin from a ferromagnetic start, then relaxed each glass's atoms and volume at 0 K. So fast a quench leaves more disorder than a real glass has, and the composition may really crystallise or unmix.", "cell": "Number 3 of 4. One cell's values scatter about the glass's.", "atoms_in_the_cell": {"B": 10, "Co": 54, "Fe": 25, "Ti": 10}, "structure": {"method": "A learned potential's quench, relaxed in r²SCAN by VASP.", "cubic_cell_side_angstrom": 10.345, "positions_angstrom": {"B": [[2.62, 5.12, 3.17], [2.08, 9.84, 5.35], [0.67, 4.7, 8.13], [3.14, 4.62, 4.8], [4.75, 3.28, 1.35], [10.06, 2.88, 0.98], [9.56, 7.95, 6.87], [9.46, 4.5, 0.53], [4.83, 7.74, 2.66], [9.35, 0.8, 3.74]], "Co": [[8.13, 2.78, 1.0], [0.11, 1.46, 9.72], [10.22, 6.08, 6.79], [3.23, 10.06, 7.03], [2.61, 9.8, 2.35], [9.16, 4.05, 6.84], [1.46, 8.27, 0.98], [9.99, 2.31, 5.38], [3.73, 2.36, 10.19], [0.2, 7.69, 8.88], [6.55, 5.55, 3.48], [2.21, 0.08, 9.92], [7.77, 8.52, 6.09], [6.02, 1.49, 1.15], [6.92, 0.02, 7.79], [7.9, 3.51, 4.51], [8.8, 3.24, 9.12], [9.73, 0.95, 1.67], [3.6, 0.68, 4.59], [2.96, 4.33, 1.17], [6.21, 7.73, 4.26], [8.2, 8.32, 9.98], [3.89, 5.32, 6.55], [5.13, 1.35, 6.77], [8.07, 7.1, 7.96], [4.36, 3.97, 3.33], [5.17, 4.33, 9.98], [1.19, 8.36, 6.64], [0.94, 0.14, 7.91], [2.78, 4.2, 8.76], [8.24, 0.7, 9.87], [9.83, 2.8, 3.07], [4.53, 0.43, 8.93], [1.76, 1.49, 5.9], [7.91, 5.92, 5.59], [5.2, 8.63, 8.11], [4.1, 0.22, 0.86], [8.69, 4.97, 2.41], [8.44, 7.04, 3.48], [3.71, 2.9, 5.64], [7.63, 1.45, 2.99], [1.76, 6.19, 4.96], [1.05, 0.71, 3.67], [9.64, 6.81, 0.83], [9.47, 5.53, 9.14], [8.95, 1.45, 7.58], [9.95, 7.51, 4.96], [1.98, 6.29, 7.71], [7.87, 9.45, 3.84], [7.78, 9.95, 1.52], [1.47, 8.49, 4.01], [7.76, 0.87, 5.41], [0.43, 6.66, 2.82], [0.58, 2.67, 7.73]], "Fe": [[1.62, 4.14, 6.28], [2.79, 7.05, 2.44], [4.18, 8.24, 0.6], [5.89, 6.87, 6.6], [5.52, 9.87, 2.68], [2.56, 8.39, 8.84], [6.5, 3.56, 2.34], [10.17, 9.56, 0.09], [0.91, 3.75, 9.95], [3.84, 1.83, 2.59], [6.25, 7.05, 9.59], [2.72, 1.88, 8.08], [9.94, 9.05, 2.65], [7.15, 2.75, 6.71], [5.8, 4.45, 5.43], [4.74, 3.46, 7.75], [6.2, 9.63, 10.18], [9.99, 4.87, 4.54], [1.86, 3.14, 3.88], [1.63, 6.15, 10.3], [7.43, 5.11, 0.29], [0.78, 4.55, 1.98], [4.3, 6.29, 4.22], [3.83, 8.76, 4.13], [9.11, 9.53, 8.1]], "Ti": [[4.11, 6.25, 8.91], [5.65, 9.66, 5.61], [10.0, 9.99, 5.59], [1.72, 1.87, 1.42], [3.47, 7.75, 6.31], [5.73, 1.98, 4.33], [6.99, 7.69, 1.72], [4.9, 5.73, 1.56], [6.89, 4.94, 8.04], [6.44, 2.17, 9.2]]}}, "density": {"method": "The volume that VASP's r²SCAN gave after the learned potential's quench.", "known_error": "Against 31 measured amorphous metals it was 3% high on average, and its root-mean-square error in a change was 9%.", "g_per_cm3": 7.75}}